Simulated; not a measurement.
{"formula": "Rb4La3USe8", "space_group": "R-3m", "property": "magnetic ordering temperature, exchange couplings and magnons", "method": {"name": "r²SCAN linear response, with a classical Monte Carlo", "program": "The DFT code and UppASD 6.0.2", "known_error": "Our tests had too few crystals with such spins to give its error."}, "notes": ["These values belong to the calculated collinear order, which may well not be the real one, and another order would have others.", "The spins are turned slightly, with all the electrons free to relax, and the energy is mapped on E = −Σ J e·e over pairs of unit vectors, so a positive J favours parallel spins.", "The response is on a k-mesh of 30 points, with 332 empty bands and a smearing of 0.05 eV.", "The Curie–Weiss temperature is much rougher than an ordering temperature, and can have the wrong sign where couplings compete.", "With the same couplings, quantum spins S would have mean-field and Curie–Weiss temperatures (S + 1)/S times as large as these classical ones.", "The remaining notes are on the crystal's structure and ground state.", "A partly filled 5f shell has several states in r²SCAN, and a calculation can end in one that is up to 0.1 eV per atom above the lowest, with another gap and another ranking of the magnetic orders.", "The ground state's moments on uranium are the spins alone, without the orbital moments that spin–orbit coupling brings. The real moments on uranium, and their order, may be quite different, or they may vanish.", "r²SCAN puts the filled 5f levels of uranium too high and the empty ones too low, so the real gap may be much wider than r²SCAN's.", "r²SCAN+rVV10 can choose the wrong magnetic order, or give one to a crystal that really has none."], "caution": "Some of these results are doubtful; see the notes after them.", "values": {"neel_temperature_K": null}, "structure": {"cell": {"a": 8.822, "c": 23.681}, "sites": [["Rb", "3a", 0, 0, 0], ["Rb", "9e", 0.5, 0, 0], ["La", "9d", 0.5, 0, 0.5], ["U", "3b", 0, 0, 0.5], ["Se", "6c", 0, 0, 0.2353], ["Se", "18h", 0.1642, 0.8358, 0.568]], "relaxed_in": "r²SCAN+rVV10", "starting_structure": "a calculated one from the Alexandria database"}, "ground_state": {"method": "r²SCAN+rVV10", "program": "dft", "energy_above_hull_meV_per_atom": 1, "magnetic_order": "antiferromagnetic", "kind_of_order_is_decided_in_this_method": false}, "notes_on_the_results": {"notes": ["Because of the f moments of U, none of the figures below is given as a value.", "In this calculation it is an insulator, with a gap of 0.49 eV. That is judged on a k-mesh, between whose points so narrow a gap may close. Its spins are U 3.00 μB, with what they induce around them. Spin–orbit coupling is left out, and the functional describes the f moments of U badly, so what follows may be far from the truth.", "The chief couplings in meV, each with the first atom's number of such neighbours and how their spins lie: U–U +0.18 (6 at 8.82 Å, 67% opposed), +0.01 (6 at 9.39 Å, 33% opposed).", "All of one atom's couplings add up to: U −0.28 meV. In such a sum each counts as positive where it favours this order. The model fades them out between 7 and 14 Å, and each sum is of the faded ones, though the chief couplings are given whole. Pairs that the crystal's symmetry relates have different couplings in this order, which no Heisenberg model on a rigid lattice would give. The couplings are therefore averaged, and then add up to: U −0.29 meV. In the model, parallel spins lie 0.64 meV per spin below this order, with the structure held.", "Cooled in UppASD, the model ends in another collinear order, 0.64 meV per spin below this order. In that state the U–U pairs at 8.82 Å that are opposed in this order have a mean cosine of +1.00, and the U–U pairs at 9.39 Å that are opposed in this order have a mean cosine of +1.00. That is for the averaged couplings. With those that were calculated, a small turn lowers this order's energy markedly, so a canted state or another order may lie lower.", "In a classical Monte Carlo (UppASD) the cooled state orders at 2.6 K, against 3.9 K in mean field. That state isn't the collinear order that was calculated. Couplings from small turns may not hold so far from the calculated order, so they suggest only that turning some spins would lower it. The order's stiffness depends on distant couplings, which fade out of the model between 7 and 14 Å, so the Monte Carlo's figure is rough. The Curie–Weiss temperature is +3.9 K for these classical spins.", "In our tests this response put near neighbours' couplings up to about 4 meV too far in favour of the order that it started from. With couplings as weak as these, that can decide whether the order is stable, and raise its temperature and its magnons' energies and speeds.", "The remaining notes are on the crystal's structure and ground state.", "The magnetic order is undecided, since the orders that were compared may have ended in different structures or states.", "The ground state's band edges weren't searched for again with spin–orbit coupling, so its gap with that may be too wide."]}, "run_times": {"this_property": ["r²SCAN single point (32 atoms, 18 k-points, spin-polarised, light settings): 1.9 min on 16 vCPUs (Intel Xeon).", "r²SCAN single point with exchange couplings (32 atoms, 30 k-points, spin-polarised): 9.8 min on 32 vCPUs (Intel Xeon).", "UppASD, classical Heisenberg Monte Carlo temperature scan with the model's ground state (2 spins and 18 couplings per cell, supercells of some thousands of spins): 26 s on 16 vCPUs (AMD EPYC).", "Together these used 5.8 vCPU-hours."]}}